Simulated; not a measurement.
{"formula": "ScMgCuZn", "space_group": "F-43m", "property": "relaxed structure and formation energy", "method": {"name": "r²SCAN", "program": "dft", "known_error": "On alloys and other crystals with few anions or none in our tests, it missed measured formation enthalpies by 0.05 eV per atom and volumes by 1.5% on average. Its competing phases and elements may have used any of our builds. Put on one zero, their energies agreed within 0.13 meV per atom in nine of ten, but about one magnetic run in fifty ended in another state."}, "notes": ["A learned potential took the relaxation's first steps, and DFT finished it. No distortion of lower symmetry was looked for, except any that an order of spins or orbitals brings, so the crystal may be unstable against one.", "The hull is built from a list of measured and predicted phases of these elements, in the same method. Most of those were relaxed by a learned potential and then loosely by DFT, which in a few left the potential's cell as it was.", "In our tests the cohesive energies of 22 transition metals missed by 0.4 eV per atom on average, and a compound carries its elements' errors in proportion.", "The states at the Fermi level are averaged over about 0.1 eV.", "The formation energy is relative to hcp Sc (ferromagnetic in r²SCAN, unlike the real metal; the moments lower that metal by about 40 meV per Sc atom), hcp Mg, fcc Cu and hcp Zn.", "Our list of phases has no other structure of this formula, so none was compared."], "values": {"formation_energy_eV_per_atom": -0.266, "energy_above_hull_meV_per_atom": 5, "cohesive_energy_eV_per_atom": 3.04, "band_gap_eV": 0.0, "states_at_fermi_level_per_eV_per_atom": 0.5, "unenhanced_sommerfeld_coefficient_mJ_per_K2_per_mol_of_atoms": 1.18, "density_g_per_cm3": 4.93, "volume_Å3_per_atom": 16.67, "magnetic_order": "none", "dimensions_of_bonding": 3, "is_polar": false, "nearest_neighbours_Å": {"Mg–Cu": 2.79, "Sc–Cu": 2.79, "Sc–Zn": 2.79}, "neighbours": {"Sc": "4 Cu at 2.79 Å, 4 Zn at 2.79 Å and 6 Mg at 3.22 Å", "Mg": "4 Cu at 2.79 Å, 4 Zn at 2.79 Å and 6 Sc at 3.22 Å", "Cu": "4 Sc at 2.79 Å, 4 Mg at 2.79 Å and 6 Zn at 3.22 Å", "Zn": "4 Sc at 2.79 Å, 4 Mg at 2.79 Å and 6 Cu at 3.22 Å"}, "lowest_mixture_of_other_formulas": [{"formula": "ScZn", "space_group": "Pm-3m", "share_of_atoms": 0.333, "formation_energy_eV_per_atom": -0.407, "structure_is_from": "the Materials Project"}, {"formula": "Mg2Cu", "space_group": "Fddd", "share_of_atoms": 0.25, "formation_energy_eV_per_atom": -0.095, "structure_is_from": "the Materials Project"}, {"formula": "ScMgCu4", "space_group": "F-43m", "share_of_atoms": 0.25, "formation_energy_eV_per_atom": -0.226, "structure_is_by_analogy": true}, {"formula": "ScMgZn2", "space_group": "Fm-3m", "share_of_atoms": 0.167, "formation_energy_eV_per_atom": -0.33, "structure_is_from": "the Materials Project"}], "energy_above_that_mixture_meV_per_atom": 5}, "structure": {"cell": {"a": 6.437}, "sites": [["Sc", "4a", 0, 0, 0], ["Mg", "4b", 0.5, 0.5, 0.5], ["Cu", "4c", 0.25, 0.25, 0.25], ["Zn", "4d", 0.75, 0.75, 0.75]], "relaxed_in": "r²SCAN", "before_relaxation": {"source": "a calculated one from the Alexandria database", "space_group": "F-43m", "cell": {"a": 6.49}, "sites": [["Sc", "4a", 0, 0, 0], ["Mg", "4b", 0.5, 0.5, 0.5], ["Cu", "4c", 0.25, 0.25, 0.25], ["Zn", "4d", 0.75, 0.75, 0.75]]}}, "notes_on_the_results": {"notes": ["No lower state came from starting with parallel or opposed spins."]}, "run_times": {"relaxation_and_ground_state": ["The learned potential PET-MAD, first guess at the structure, which DFT may not use (4 atoms): 16 s on 4 vCPUs (AMD EPYC).", "r²SCAN single point, 7 runs: from 4 s (4 atoms, 8×8×8 k-mesh, light settings) to 14 s (8 atoms, 256 k-points, spin-polarised, light settings) on 4 vCPUs (AMD EPYC), summing to 54 s.", "r²SCAN relaxation, 2 runs (4 atoms): 7 s (8×8×8 k-mesh, 4 steps) and 11 s (15×15×15 k-mesh, 2 steps) on 4 vCPUs (AMD EPYC).", "r²SCAN single point with band energies (4 atoms, 9×9×9 k-mesh, bands at 132 k-points): 8 s on 4 vCPUs (AMD EPYC).", "Together these used 6.4 vCPU-minutes."]}}